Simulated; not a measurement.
{"series": "Exchange of hydroxide, oxide or water for C₂H₄O₃, to give W(VI) with 1 × glycolate, at a net charge of q", "what_changes": "the net charge q, by protons", "about": "These values are gathered from the members' own records, and the series may have further members that aren't given here. A pair of members is compared in the methods that have both. The methods disagree on it if two put it in opposite orders, each by more than any stated margin, and it's otherwise too close to tell if one is within that margin. Signs are counted likewise. A percentage is null where the mean size is within the margin. Agreement between methods doesn't show that they're right.", "quantities": [{"quantity": "log₁₀ K of exchange, with 12 outer waters", "methods_and_checks": ["Single points in def2-TZVPD and SMD water, with any CCSD(T) in a local approximation (DLPNO) and near its basis limit, on B3LYP-D4's structures and vibrations of the lowest forms that a learned potential proposed, at 25 °C. Any CCSD(T) has ωB97M-V's outer waters. All methods share their arrangements, which scatter by about 6 kJ/mol a solute, so small differences between members may be chance. We found too few measured constants of this sort to check it. As a rough guide, this is the check of our binding constants. Against 553 binding constants that were measured, or follow from measured constants, ωB97M-V's values with 12 outer waters were 2.5 powers of ten off on average (50% of their mean size), with a mean error of +1.8.", {"for": ["q = 0", "q = −2"], "about": "The local approximation can err more for a metal's oxo ions than for other species. On seven such reactions it was within 0.04 eV of canonical CCSD(T) for four, and off by 1.0, 2.2 and 2.3 powers of ten for the rest, the last being for HMnO₄'s pKa with no outer waters, which it puts at −2.0 against the canonical −4.3 (about 50% off)."}], "members": [{"member": "q = 0", "note": "[WO₂(OH)₂(H₂O)₂] + C₂H₄O₃ ⇌ [WO(C₂H₂O₃)(OH)₂(H₂O)] + 2 H₂O.", "ωB97M-V": 5.9, "PBE0-D3(BJ)": 7.8, "r²SCAN-D4": 7.2}, {"member": "q = −1", "note": "[WO₃(OH)]⁻ + C₂H₄O₃ ⇌ [WO₂(C₂H₂O₃)(OH)(H₂O)]⁻.", "ωB97M-V": 7.8, "PBE0-D3(BJ)": 5.3, "r²SCAN-D4": 7.3}, {"member": "q = −2", "note": "[WO₄]²⁻ + C₂H₄O₃ ⇌ [WO₂(C₂H₂O₃)(OH)₂]²⁻.", "ωB97M-V": 5.3, "PBE0-D3(BJ)": 2.3, "r²SCAN-D4": 4.4, "CCSD(T)": 3.7}]}, {"quantity": "log₁₀ K of exchange, with no outer waters", "methods_and_checks": ["Single points in def2-TZVPD and SMD water, with any CCSD(T) in a local approximation (DLPNO) and near its basis limit, on B3LYP-D4's structures and vibrations of the lowest forms that a learned potential proposed, at 25 °C. Each species' form was chosen by ωB97M-V, allowing for outer waters, and so needn't be its lowest without them, or in another method. We found too few measured constants of this sort to check it. As a rough guide, this is the check of our binding constants. Against 553 binding constants that were measured, or follow from measured constants, ωB97M-V's values with no outer waters were 9.3 powers of ten off on average (185% of their mean size), with a mean error of +9.3.", "The local approximation can err more for a metal's oxo ions than for other species. On seven such reactions it was within 0.04 eV of canonical CCSD(T) for four, and off by 1.0, 2.2 and 2.3 powers of ten for the rest, the last being for HMnO₄'s pKa with no outer waters, which it puts at −2.0 against the canonical −4.3 (about 50% off)."], "members": [{"member": "q = 0", "note": "[WO₂(OH)₂(H₂O)₂] + C₂H₄O₃ ⇌ [WO(C₂H₂O₃)(OH)₂(H₂O)] + 2 H₂O.", "ωB97M-V": 4.5, "PBE0-D3(BJ)": 5.1, "r²SCAN-D4": 5.4, "LC-ωPBE-D3(BJ)": 5.4}, {"member": "q = −1", "note": "[WO₃(OH)]⁻ + C₂H₄O₃ ⇌ [WO₂(C₂H₂O₃)(OH)]⁻ + H₂O.", "ωB97M-V": 6.2, "PBE0-D3(BJ)": 5.9, "r²SCAN-D4": 6.8, "LC-ωPBE-D3(BJ)": 6.7, "CCSD(T)": 5.4}, {"member": "q = −2", "note": "[WO₄]²⁻ + C₂H₄O₃ ⇌ [WO₂(C₂H₂O₃)(OH)₂]²⁻.", "ωB97M-V": 5.3, "PBE0-D3(BJ)": 3.5, "r²SCAN-D4": 5.6, "LC-ωPBE-D3(BJ)": 5.3, "CCSD(T)": 3.7}]}, {"quantity": "the product's shortest bond from the centre to that ligand, in Å", "methods_and_checks": ["B3LYP-D4 in C-PCM water, with no outer waters. Each species' form was chosen by ωB97M-V, allowing for outer waters, and so needn't be its lowest without them, or in another method."], "members": [{"member": "q = 0", "note": "In [WO(C₂H₂O₃)(OH)₂(H₂O)].", "B3LYP-D4": 1.919}, {"member": "q = −1", "note": "In [WO₂(C₂H₂O₃)(OH)]⁻.", "B3LYP-D4": 1.946}, {"member": "q = −2", "note": "In [WO₂(C₂H₂O₃)(OH)₂]²⁻.", "B3LYP-D4": 2.027}]}]}